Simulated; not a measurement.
{"film": "amorphous Ga₂O₃", "defect": "an oxygen vacancy", "method": "Plane-wave PAW DFT in VASP 6.6.1, with the potentials In_d, Ga_d_GW, Zn, O and H, at 450 eV, in a periodic amorphous cell of about 72 metal atoms, made self-consistent at the one k-point (¼, ¼, ¼). Each run begins with a rough one in PBEsol, which in a charged cell gives a BRMIX warning, as it starts from neutral atoms. Every run is a single point at a structure that r²SCAN relaxed in our DFT code, in a cell that a learned potential had quenched. A defect's structure is a minimum from a search about one site. It needn't be the lowest there, nor its charge the stable one. The cell has one defect for about 100 O, and a uniform background cancels any charge. Its O are matched to the perfect film's by the least movement, which also names any vacant site, and a distance from the defect is from the nearest of that site and its H. r²SCAN and LAK are meta-GGAs, and HSE06 is a screened hybrid. A quadrupole coupling, as NMR sees it, is C_Q = eQV_zz/h, where V_zz is the largest principal value in size of the electric field gradient at the nucleus, with the atoms at rest and no spin. η is that tensor's asymmetry, from 0 to 1, and near 1 the sign of C_Q means little. Q is 2.85783 for ²H, −25.58 for ¹⁷O, 772 for ¹¹⁵In, 107 for ⁷¹Ga and 122 for ⁶⁷Zn, in mb (Pyykkö, Mol. Phys. 116, 1328, 2018), the last good to 8%. The cores are frozen, so their polarisation is left out. The atoms described are any H, any hydroxyl's O, the nearest metal to any H on metal and, where electrons are trapped, the nearby metal or pair of metals whose spheres gain most s electrons in r²SCAN. Beside an H, those must also match the metals that hold the electrons in our DFT code. If that leaves no O or no metal, the most changed one is added, which is that within 4 Å whose 1s level the defect moves most, up or down. In, Ga and Zn count as bonded to O within 2.65, 2.35 and 2.5 Å, and to H within 2.45, 2.2 and 2.25, and H to O within 1.3.", "film's_making": "The film is modelled by 8 cubic, periodic and stoichiometric cells of 180 atoms, with no surface and no hydrogen of their own. A learned potential cooled each from a melt, at 10 K/ps from 1,900 to 700 K, at no pressure. r²SCAN relaxed the cells to zero pressure, though a cube keeps a shear stress of about 1 GPa, and aged them: it put a vacancy (neutral, and +2) or a proton at each O, or a hydride beside each metal atom, relaxed, undid that and relaxed again, and kept any form that was over 0.04 eV lower with no O–O or metal–metal bond. A wider search can still find lower ones. A sputtered or ALD film isn't made so, and its structure may differ.", "known_errors": "Against PySCF's r²SCAN with all electrons in 11 small molecules, the gradients at In, Ga and Zn were on average 10 to 12% too small with the usual potentials, and 2 to 4% with semicore ones, which free the next s and p shells. With either they were about 4% too small at O, and 3% too large at H. In four cells of amorphous InGaZnO₄, semicore potentials raised In's by 10%, Ga's by 9% and Zn's by 4%. No value here is corrected for that. In five defects' cells with the usual potentials, a cutoff of 600 eV or four k-points moved an element's in r²SCAN by under 1% on average. No larger cell was tried, and no second code has repeated a film.", "lab_check": "Against seven measured couplings of Zn, Ga and O in crystalline oxides and hydroxides, r²SCAN's median miss was 20%, which misses our bar of 15%, LAK's 20% and HSE06's 18%. r²SCAN's were 20 to 26% too small at three Ga, 43% at the one Zn, and up to 17% too large at three O. With semicore potentials, which we tried afterwards, its median miss was 18%. We found none at In or H, or in a film.", "series": "Quadrupole couplings: oxygen vacancies in amorphous Ga₂O₃", "cell": {"name": "cell 2, site 114", "atoms_with_no_defect": "Ga72 O108", "side_Å": 12.88, "film's_density_g/cm³": 5.26}, "charge": "0", "metals_about_the_vacant_site_in_the_perfect_film": "Ga4", "atoms_within_4_Å_of_the_defect_or_described_below,_by_their_numbers_in_this_cell,_xyz_in_Å": "the vacant site: 0.00 0.00 0.00; Ga 69: -1.40 -0.31 0.04; Ga 34: 1.10 -1.49 -0.69; Ga 15: 0.54 1.50 -1.40; Ga 30: 1.54 0.86 1.38; O 120: 0.83 2.20 0.37; O 112: 0.97 -0.21 -2.18; O 122: 2.35 -0.46 0.29; O 135: 0.77 -0.17 2.70; O 141: -0.34 -2.66 -1.07; O 116: -1.92 -1.95 0.93; O 125: -2.52 0.64 1.28; O 136: -2.81 0.16 -1.26; O 76: -0.91 2.43 -1.81; O 110: 1.19 -2.79 1.10; Ga 31: -0.62 -3.25 0.70; Ga 50: -1.84 1.52 2.80; Ga 56: 0.12 -1.05 -3.62; Ga 63: -2.47 1.71 -2.36; Ga 43: 1.22 -1.99 3.07; O 165: 2.56 -2.36 -1.65; O 108: -1.65 3.08 1.63; O 170: 1.86 2.58 -2.30; Ga 41: -0.17 3.89 0.86", "nuclei": [{"nucleus": "¹⁷O of atom 120", "is": "the most changed O within 4 Å", "neighbours_(and_how_many_O_each_metal_has)": "Ga at 1.83 Å (4 O), Ga at 1.93 Å (4 O), Ga at 2.02 Å (5 O)", "from_the_defect_Å": 2.38, "in_the_perfect_film": "Ga at 1.87 Å (5 O), Ga at 1.96 Å (5 O), Ga at 1.97 Å (5 O)", "moved_from_there_Å": 0.2, "in_the_perfect_film_in_r²SCAN": {"C_Q_MHz": 6.02, "η": 0.53}, "C_Q_MHz": {"r²SCAN": 6.38, "LAK": 6.06, "HSE06": 6.56}, "η": {"r²SCAN": 0.3, "LAK": 0.3, "HSE06": 0.3}}, {"nucleus": "⁷¹Ga of atom 69", "is": "a metal with a share of the trapped electrons", "neighbours": "O at 1.92, 1.94 and 1.97 Å; nearest metal Ga at 2.87 Å", "from_the_defect_Å": 1.43, "in_the_perfect_film": "O at 1.83, 1.84, 1.84 and 1.85 Å; nearest metal Ga at 3.05 Å", "moved_from_there_Å": 0.4, "s_electrons_gained_in_r²SCAN": 0.17, "in_the_perfect_film_in_r²SCAN": {"C_Q_MHz": 12.8, "η": 0.53}, "C_Q_MHz": {"r²SCAN": -26.7, "LAK": -28.4, "HSE06": -28.0}, "η": {"r²SCAN": 0.56, "LAK": 0.52, "HSE06": 0.53}}], "other_atoms_within_4_Å": {"columns": "the atom (and its neighbours), its distance from the defect in Å, C_Q in MHz in the perfect film in r²SCAN, the same here in r²SCAN, LAK and HSE06, and η here in r²SCAN", "rows": ["Ga 34 (5 O, was 6 O) 1.98 17.2 -19.6 -19.5 -20.2 0.06", "Ga 15 (4 O, was 5 O) 2.12 -12.2 -17.6 -17.6 -18.5 0.66", "Ga 30 (4 O, was 5 O) 2.24 -17.5 -17.3 -17.5 -18.0 0.67", "O 112 (Ga3) 2.40 3.81 4.71 4.50 4.88 0.88", "O 122 (Ga3) 2.41 4.95 5.68 5.35 5.86 0.56", "O 135 (Ga3) 2.82 4.45 4.33 4.12 4.46 0.94", "O 141 (Ga3) 2.89 4.91 5.69 5.37 5.89 0.62", "O 116 (Ga3) 2.89 4.25 4.18 3.87 4.39 0.50", "O 125 (Ga3) 2.90 5.62 4.83 4.56 5.01 0.56", "O 136 (Ga4, was Ga3) 3.08 5.11 4.00 3.83 4.10 0.23", "O 76 (Ga2) 3.16 4.85 4.83 4.55 5.01 0.66", "O 110 (Ga4) 3.23 -2.09 -2.11 -2.04 -2.18 0.76", "Ga 31 (4 O, was 5 O) 3.38 -15.1 -20.1 -20.2 -21.0 0.64", "Ga 50 (5 O) 3.68 10.0 -13.0 -13.1 -13.4 0.77", "Ga 56 (4 O) 3.77 19.5 18.9 18.9 19.7 0.87", "Ga 63 (4 O) 3.82 24.4 23.2 23.3 24.0 0.16", "Ga 43 (6 O) 3.85 -11.7 -10.7 -10.9 -11.1 0.85", "O 165 (Ga3) 3.85 5.76 5.70 5.41 5.88 0.34", "O 108 (Ga3) 3.86 5.57 5.36 5.03 5.55 0.38", "O 170 (Ga3) 3.92 6.82 6.78 6.37 6.97 0.34", "Ga 41 (5 O) 3.99 22.7 -23.3 -23.5 -24.1 0.86"]}, "run_times": ["r²SCAN ground state, with core levels and field gradients, in VASP, 2 runs (179 to 180 atoms): 594 to 735 s each on 16 vCPUs (AMD EPYC).", "LAK ground state, with core levels and field gradients, in VASP (179 atoms): 451 s on 16 vCPUs (Intel Xeon).", "HSE06 ground state, with core levels and field gradients, in VASP (179 atoms): 2,669 s on 16 vCPUs (Intel Xeon)."]}